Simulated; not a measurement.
{"subject": "Diffusion of one Cu adatom on Cu(111) with Si in a quarter of its top layer", "series": ["Adatoms on Cu(111) with Si in a quarter of its top layer, in which the adatom changes", "Cu adatoms on Cu(111), with a solute in a quarter of its top layer, in which the solute changes"], "substrate": "The cell has Cu₆₀Si₄ and one adatom, in 10.07 × 10.07 Å at 60°, and is 21.7 Å high. It was cut from the fcc crystal (a = 3.561 Å in r²SCAN+rVV10), with close-packed rows along x, and its lowest 32 atoms are held. The added element's arrangement is a chosen model, p(2×2), and wasn't compared with others, such as mixed, clustered or misfitted ones. The clean slab was relaxed in each semilocal method, also from one random shake, which found nothing lower by over 0.02 eV. No other reconstruction was tried, whatever the real face does.", "method": {"r²SCAN+rVV10": "Plane-wave PAW in the DFT code, with a cutoff of 450 eV (the middle of a smooth one), 3 × 3 k-points centred on Γ, Gaussian smearing of 0.15 eV extrapolated to zero, and a dipole correction. Sites and saddles were run without spin, unless a test of each found a lower magnetic state. Each site and saddle is converged to 0.03 eV/Å on DFT's own forces, and each saddle's DFT curvature along its path is negative or nearly zero, unless a doubt says otherwise. Forces had an SCF tolerance of 1e-6 eV an atom, which is looser than the default. Each energy had the default, and the program's search for lower electronic states.", "PBEsol": "Converged in the same way at its own lattice constant (+0.1%), with a cutoff of 420 eV. Its points began at r²SCAN+rVV10's, and it had no search of its own for other sites or paths.", "RPBE": "Converged in the same way at its own lattice constant (+3.2%), with a cutoff of 420 eV. Its points began at r²SCAN+rVV10's, and it had no search of its own for other sites or paths.", "search": "The learned potential PET-MAD-S v1.6.0, corrected to this case's 12 r²SCAN+rVV10 points, proposed the structures. From 10 unlike places it found 4 sites and traced 6 paths between sites, and 6 exchanges with one surface atom, of which DFT followed the lowest if it came within about 0.6 eV of the hops. Every energy here is DFT's, but which sites a saddle joins, and the stability of each point in other directions, rest on that corrected potential. An exchange that DFT didn't follow can still end far below the adatom's lowest site.", "left_out": "The energies have no zero-point or thermal part, and no spin–orbit coupling. The cell is neutral, and the surface has no defects but those named."}, "known_errors": ["No measurement on a strained, capped, alloyed or partly covered metal was compared. Against 87 measured barriers on flat faces, mostly of metals, r²SCAN+rVV10's median error is 26% (0.08 eV), more often too high than too low, which misses our mark of 20%. Between cases that share an adatom or a substrate and differ by over 0.1 eV, it has the right order in 169 of 186 pairs, with a mean error of 47% of the mean difference. The measurements have errors too, and those of different laboratories sometimes differ severalfold. On the 67 that all three have, the median errors are 25% in r²SCAN+rVV10, 26% in PBEsol and 19% in RPBE.", "Against 26 measured adsorption energies of metal atoms, nearly all on metals, r²SCAN+rVV10's median error is 26% (0.53 eV; always guessing the measured median gives 15%), and it binds too strongly in 21. That misses our mark of 10%.", "A harder search from other starts, begun on another potential, was made for 24 random cases of this sort. It changed none of 31 barriers by over 0.03 eV, and 2 more had a value in only one of the searches. Rearranged structures are only met by chance, and it met one over 0.1 eV below the usual search's lowest in 1 of those cases. In one its lowest site was 1.6 eV (20%) higher.", "In 15 random cases on flat metals, two more layers with a finer k-mesh and more vacuum changed barriers by a mean of 0.01 eV (2% of their mean size) and at most 0.03 eV, and adsorption energies by a mean of 0.04 eV (1% or less of their mean size) and at most 0.14 eV. In 1 case the larger cell gave no barrier. In one more the two cells' lowest sites were unlike structures, 2.8 eV apart.", "In 11 random cases on flat metals, a wider cell changed barriers by a mean of 0.01 eV (3% of their mean size) and at most 0.07 eV, and adsorption energies by a mean of 0.04 eV (1% of their mean size) and at most 0.11 eV. In one more the two cells' lowest sites were unlike structures, 1.1 eV apart."], "meanings": "An adsorption energy is from the clean slab and the free atom, and is negative where the atom binds. A barrier for hopping is the highest saddle on the lowest route that was found from the adatom's lowest site to a copy of it, less that site's energy. A structure counts as rearranged, and not as a site, if an atom of the slab has left its place, or if the adatom lies over 2 Å below where it would touch the slab from above (by covalent radii).", "energies_eV": {"barrier for hopping, in the easiest direction": {"r²SCAN+rVV10": 0.224, "PBEsol": 0.227, "RPBE": 0.244}, "adsorption energy": {"r²SCAN+rVV10": -3.078, "PBEsol": -3.067, "RPBE": -2.31}}, "agreement_between_methods": ["The barrier for hopping spans 0.020 eV among these 3 methods, or 9% of their mean size.", "The adsorption energy spans 0.768 eV among these 3 methods, or 27% of their mean size.", "They agree on the sign of each energy that more than one of them gives."], "rates_per_second": {"about": "At 25, 100, 250 and 400 °C, for crossing one copy of that saddle from the site that its barrier counts from, by transition-state theory with no tunnelling or recrossing. Every method takes r²SCAN+rVV10's prefactors, which treat the adatom alone, on a held slab, as a quantum harmonic oscillator. The prefactors haven't been checked against measurements, and an error of 0.1 eV in a barrier changes a rate 49-fold at 25 °C and 5.6-fold at 400 °C.", "hopping, in the easiest direction": {"prefactor": "2.5e12, 2.5e12, 2.5e12, 2.5e12 (from vibrations of 2.5, 3.5 and 5.8 THz at the site, and 3.6 and 5.7 THz across the saddle)", "r²SCAN+rVV10": "4.1e8, 2.4e9, 1.7e10, 5.2e10", "PBEsol": "3.6e8, 2.1e9, 1.6e10, 5.0e10", "RPBE": "1.9e8, 1.3e9, 1.1e10, 3.7e10", "fastest_over_slowest": "2.2, 1.9, 1.6, 1.4"}}, "routes_in_r²SCAN+rVV10": {"barrier for hopping, in the easiest direction": "Routes of this height span the whole plane. On the corrected potential one of them has 4 moves, of 1.3, 1.3, 1.6 and 1.6 Å, and advances by (2.5, 4.4) Å."}, "sites_and_saddles_in_r²SCAN+rVV10": {"lowest site": {"place": "an fcc hollow (above no atom of the second layer)", "nearest_neighbours_A": "1 Si at 2.24, 1 Cu at 2.36, 1 Cu at 2.37", "height_over_the_clean_slab's_outermost_atom_A": 1.7, "most_displaced_atom_of_the_slab": "Si, by 0.12 Å", "adatom's_Bader_charge_e": -0.06, "adatom's_Hirshfeld_moment_muB": 0.0, "change_in_the_work_function_eV": -0.45, "atoms_around_the_adatom_A": "Cu 0.00 0.00 0.00; Si 1.21 -0.69 -1.76; Cu -1.50 -0.64 -1.72; Cu -0.19 1.62 -1.72; Cu -0.15 -2.80 -1.67; Cu 2.36 1.54 -1.67; Cu -2.68 1.56 -1.67; Cu -0.14 -1.35 -3.76; Cu 1.10 0.81 -3.76; Cu 2.39 -2.84 -1.70; Cu 3.66 -0.64 -1.70; Cu -1.41 0.82 -3.80"}, "saddle of the hop": {"energy_over_the_lowest_site_eV": 0.224, "place": "a bridge", "nearest_neighbours_A": "2 Cu at 2.30, 1 Cu at 2.60", "height_over_the_clean_slab's_outermost_atom_A": 1.81, "most_displaced_atom_of_the_slab": "Cu, by 0.13 Å", "adatom's_Bader_charge_e": 0.09, "adatom's_Hirshfeld_moment_muB": 0.0, "change_in_the_work_function_eV": -0.46, "adatom's_rough_share_of_the_motion_along_the_path": 0.9, "atoms_around_the_adatom_A": "Cu 0.00 0.00 0.00; Cu 0.80 1.08 -1.87; Cu -0.53 -1.23 -1.87; Cu -1.71 0.98 -1.69; Si 2.01 -1.16 -1.77; Si -0.49 3.22 -1.83; Si -3.03 -1.18 -1.82; Cu 3.30 1.02 -1.80; Cu 0.77 -3.37 -1.80; Cu -0.48 0.28 -3.92"}, "other site 1": {"energy_over_the_lowest_site_eV": 0.015, "place": "0.2 Å from an hcp hollow (above an atom of the second layer)", "nearest_neighbours_A": "1 Si at 2.23, 1 Cu at 2.37, 1 Cu at 2.38", "height_over_the_clean_slab's_outermost_atom_A": 1.7, "most_displaced_atom_of_the_slab": "Si, by 0.15 Å", "adatom's_Bader_charge_e": -0.07, "adatom's_Hirshfeld_moment_muB": 0.0, "change_in_the_work_function_eV": -0.44, "atoms_around_the_adatom_A": "Cu 0.00 0.00 0.00; Si -0.02 -1.38 -1.76; Cu 1.29 1.02 -1.71; Cu -1.32 1.01 -1.70; Cu 2.48 -1.23 -1.68; Cu -2.52 -1.23 -1.68; Cu -0.02 3.14 -1.67; Cu -0.02 0.20 -3.75; Cu 1.26 -3.46 -1.69; Cu -1.29 -3.46 -1.69"}}, "clean_surface": {"work_function_eV": {"r²SCAN+rVV10": 4.91, "PBEsol": 4.9, "RPBE": 4.6}, "top_layer's_d_band_centre_from_the_Fermi_level_eV": {"r²SCAN+rVV10": {"Cu": -2.83}}}, "free_atom": {"moment_muB": {"r²SCAN+rVV10": 1.0, "PBEsol": 1.0, "RPBE": 1.0}}, "run_times": ["r²SCAN+rVV10 relaxation of a bulk metal in the DFT code (1 atoms): 8 s on 8 vCPUs (AMD EPYC).", "r²SCAN+rVV10 relaxation of a clean slab (64 atoms): 401 s on 16 vCPUs (AMD EPYC).", "search for sites and paths on the learned potential PET-MAD-S v1.6.0 (65 atoms): 275 s on 8 vCPUs (AMD EPYC).", "r²SCAN+rVV10 single points that steer the search in the DFT code, 3 runs (65 atoms): 29 to 103 s each on 16 vCPUs (AMD EPYC).", "search for sites and paths on the learned potential PET-MAD-S v1.6.0, corrected to the DFT points so far, 3 runs (65 atoms): 254 to 349 s each on 8 vCPUs (AMD EPYC).", "r²SCAN+rVV10 points that settle a minimum, and its search for lower states, in the DFT code, 2 runs (65 atoms): 277 to 281 s each on 16 vCPUs (AMD EPYC).", "r²SCAN+rVV10 points that settle a saddle, and its search for lower states, in the DFT code (65 atoms): 309 s on 16 vCPUs (AMD EPYC).", "r²SCAN+rVV10 single point of a clean slab, with the search for lower states, in the DFT code (64 atoms): 269 s on 16 vCPUs (AMD EPYC).", "r²SCAN+rVV10 states of a free atom in the DFT code (1 atoms): 31 s on 8 vCPUs (AMD EPYC).", "r²SCAN+rVV10 single points for the adatom's vibrations in the DFT code, 2 runs (65 atoms): 142 to 186 s each on 16 vCPUs (AMD EPYC).", "PBEsol relaxation of a bulk metal in the DFT code (1 atoms): 7 s on 8 vCPUs (AMD EPYC).", "PBEsol relaxation of a clean slab, 2 runs (64 atoms): 18 to 155 s each on 16 vCPUs (AMD EPYC).", "PBEsol single point of a clean slab, with the search for lower states, in the DFT code (64 atoms): 129 s on 16 vCPUs (AMD EPYC).", "PBEsol states of a free atom in the DFT code (1 atoms): 11 s on 8 vCPUs (AMD EPYC).", "PBEsol points that settle a minimum, and its search for lower states, in the DFT code, 2 runs (65 atoms): 132 to 159 s each on 16 vCPUs (AMD EPYC).", "PBEsol points that settle a saddle, and its search for lower states, in the DFT code (65 atoms): 161 s on 16 vCPUs (AMD EPYC).", "RPBE relaxation of a bulk metal in the DFT code (1 atoms): 6 s on 8 vCPUs (AMD EPYC).", "RPBE relaxation of a clean slab, 2 runs (64 atoms): 25 to 197 s each on 16 vCPUs (AMD EPYC).", "RPBE single point of a clean slab, with the search for lower states, in the DFT code (64 atoms): 148 s on 16 vCPUs (AMD EPYC).", "RPBE states of a free atom in the DFT code (1 atoms): 11 s on 8 vCPUs (AMD EPYC).", "RPBE points that settle a minimum, and its search for lower states, in the DFT code, 2 runs (65 atoms): 166 to 171 s each on 16 vCPUs (AMD EPYC).", "RPBE points that settle a saddle, and its search for lower states, in the DFT code (65 atoms): 191 s on 16 vCPUs (AMD EPYC)."]}